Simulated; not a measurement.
{"property": "capture of carriers at a defect's level", "host": "Hf₀.₅Zr₀.₅O₂ in hafnia's polar orthorhombic form, with Hf and Zr in alternate (001) planes", "formula": "HfZrO4", "space_group": "Pc", "defect": "La on a site of Hf next to La on a site of Zr", "symbol": "La_Hf–La_Zr", "level": "(0/-1)", "series": ["Capture at the levels of La_Hf–La_Zr in Hf₀.₅Zr₀.₅O₂ in hafnia's polar orthorhombic form, with Hf and Zr in alternate (001) planes", "Capture at the (0/-1) level of La_Hf in Hf₀.₅Zr₀.₅O₂ in hafnia's polar orthorhombic form, with Hf and Zr in alternate (001) planes, alone and with a neighbouring defect", "Capture at the (0/-1) level of La_Zr in Hf₀.₅Zr₀.₅O₂ in hafnia's polar orthorhombic form, with Hf and Zr in alternate (001) planes, alone and with a neighbouring defect"], "method": "Every value is calculated by DFT, and not measured, in our plane-wave PAW DFT code. Each is under its method's name: the screened hybrid HSE06; DD-r²SCAN, which is r²SCAN with a share of 1/ε∞ = 0.205 of unscreened exact exchange; the middle-range hybrid HISS; or plain r²SCAN, whose gap is too narrow. The cell has 144 sites, on r²SCAN's lattice, with one mean-value k-point and smooth cutoffs centred on 510 eV (HSE06 and HISS) and 540 eV (DD-r²SCAN and r²SCAN). Each charge's start came from a search of many sites, shapes and spins in r²SCAN and HSE06, on an earlier build. HSE06 relaxed those starts. To find two states that a downhill path joins, one charge's structure is then given the other charge and relaxed. Each method relaxed both states at those spins, and followed each along the line through the minima, with closed shells kept unpolarised. Lower electronic states were searched for at both minima's structures, and not at the other points. The points take a looser SCF tolerance than the default, which moved a test's energy by under 0.2 meV. Where the carrier leaves its orbital on the defect, the difference of the two curves is extended as a straight line. Levels have Kumagai and Oba's correction (Phys. Rev. B 89, 195205), and count from that method's own band edges. The ions beyond the cell are added, as a second vibration that a point charge displaces, to the relaxation energies, Huang–Rhys factors, light, barriers and cross-sections. Cross-sections follow Alkauskas, Yan and Van de Walle (Phys. Rev. B 90, 075202), on each method's anharmonic curves. All take HSE06's electron–phonon coupling with the bands within 26 meV of the edge, uncorrected for the cell's charge, and a point charge's Sommerfeld factor at HSE06's harmonic mean mass. That analysis is by our own code. There is no spin–orbit coupling, dispersion term, vibrational entropy or narrowing of the gap by vibrations.", "lab_check": {"result": "This kind missed most of the marks that were set before it was compared with measurements. Only its levels passed. The figures are HSE06's, mostly for Si, Ge and GaN, and no gate oxide or silicon nitride was checked.", "levels": "Passed in HSE06 and DD-r²SCAN, and missed in the other two. 55 of 57 were found, and missed by 0.13 eV on average (10% of the gap), and by up to 0.67. DD-r²SCAN's missed by 0.13, HISS's by 0.18 and r²SCAN's by 0.28. Differences within a host missed by 0.14 eV, which is 90% of their mean size, though those over 0.2 eV had the right sign in 93% of pairs. The only three in oxides (Ga₂O₃ and ZnO) were all about 0.4 eV too shallow (34 to 71% of their depth). HSE06's gaps of GaN and AlN are 8% too narrow, and the other hybrids' 5 to 16% too wide. Oxides' gaps may be further off.", "relaxation_energies": "Missed. 20 were too large by 0.17 eV on average (53% of the measured mean), as an offset and not a factor, and the other hybrids' were larger still. In GaN about 0.07 eV of that comes from how the measured ones are defined. Changes within a host were good to 28%, and those over 0.1 eV had the right sign in 96% of pairs. Ten phonon energies were 37% too low, largely as they leave out the ions beyond the cell.", "light": "Missed. All 16 energies were too low, by 0.45 eV on average (17%; DD-r²SCAN's missed by 12% and HISS's by 11%) and by up to 1.3 in ZnO, though changes over 0.2 eV within a host all had the right sign. Ten widths in GaN were within 11% on average, but their order was unreliable.", "cross_sections": "Missed badly. 30 of 44 got a value. The 16 that release under three times their relaxation energy were off by a median factor of 10, and by up to 10⁵. The other 14 were off by a median factor of about 6,000, and by up to 10¹⁰ or more, nearly all too low, as were all 7 at attractive centres.", "barriers": "Missed. The cross-sections' own had a value for only 11, which missed by 0.02 eV on average, or as much as their size. Of the 16 classical barriers on the curves, 8 were under 0.1 eV, and the rest were 0.12 to 2.3 eV. So a high barrier or a small cross-section here doesn't show that the real capture is slow."}, "known_error": "A random sample, of 69 levels of 25 defects, was repeated in HSE06 in a cell about twice as large, at one k-point. In gaps over 2 eV the levels moved by 0.3% of the gap on average, the relaxation energies by 1.5% of their mean and the barriers by 5% of theirs. In narrower gaps those were 1.3%, 7% and 27%, the last mostly in a few cases. Cross-sections typically moved under twofold, but at worst by over 10⁵ (in Ge). By the later, fuller set of those repeats, about one in nine distances between the minima, and one in seven Huang–Rhys factors, moved by 10% or more. Searching 26 crossings in all coordinates changed their barriers by about 20% of their mean, and lowered 5 by over 0.1 eV. In a small cell, VASP's HSE06 repeated 172 sums of the two relaxation energies to 0.3% of their mean in the wider gaps, and to 0.5% in the narrower. In one more it ended in another electronic state, and was 55% higher. A barrier that rests on an extended curve is rough. Searching 61 defects again, with three times the random moves, found a lower state at 7 of their 183 stable charges (4%).", "definitions": "Q is the mass-weighted distance along the straight line from the higher charge's minimum (x = 0) to the lower's (x = 1). A charge's relaxation energy is its energy at the other's structure above its own minimum. Its phonon energy is from the cell's curvature along Q about that minimum, and its Huang–Rhys factor counts the phonons in its relaxation. A barrier on the curves is the least classical energy at which the two states meet, with the carrier at its band's edge. Tunnelling or a crossing off the line can make a real activation energy far lower, and a repulsive centre's field adds to it. Marcus's is (released − λ)²/4λ, for the mean relaxation energy λ, where the two are within twofold. A capture is inverted if it releases more than the final charge's relaxation energy. Light's energies are vertical ones, between the level and that band's edge. They're given where they lie in the gap and both charges keep the carrier on the defect, and don't show that it glows. A width is at half height, for a Gaussian. It takes one vibration along the line for all those in the cell, and so is narrower than they would give wherever soft and stiff ones both take part. A cross-section is for direct capture by many phonons alone, into one final structure, and is the coefficient over √(3kT/m), with the density-of-states mass. It leaves out capture through excited or hydrogen-like states, other vibrations, Auger capture and light, so a real one can be far larger. The carrier is taken to be in its band, though many oxides trap holes by themselves. A host's atom between the sites, with an empty site beside it, has sometimes just swung aside by about 1 Å, with its bonds whole. A small v is a vacancy.", "notes_with_values_in_HSE06_unless_they_name_another_method": ["In this host HSE06 traps a hole with no defect, about 0.35 eV from its band's edge. So a defect binds one only by as much as its level is deeper than that.", "Some of these results are doubtful; see the notes after them."], "band_gap_eV": {"HSE06": 5.62, "DD-r²SCAN": 6.33, "HISS": 6.49, "r²SCAN": 4.47}, "level_above_valence_band_eV": {"HSE06": 1.47, "DD-r²SCAN": 1.64, "HISS": 2.06, "r²SCAN": 0.4}, "distance_between_the_minima_u½Å": {"HSE06": 3.98, "DD-r²SCAN": 3.98, "HISS": 4.39, "r²SCAN": 4.13}, "longest_move_of_an_atom_Å": {"HSE06": 0.58, "DD-r²SCAN": 0.57, "HISS": 0.62, "r²SCAN": 0.58}, "part_of_each_relaxation_energy_from_ions_beyond_the_cell_eV": 0.29, "states": [{"charge": 0, "net_spin_μB": 0, "structure_in_HSE06": "One La lies on a 7-fold site of Hf, with 8 O at 2.20 to 3.15 Å. One La lies on a 7-fold site of Zr, with 8 O at 2.22 to 2.91 Å. Those two atoms are 3.55 Å apart. Of the host's other atoms, these have drawn together: O–O from 2.72 to 1.46 Å.", "relaxation_energy_eV": {"HSE06": 2.3, "DD-r²SCAN": 2.35, "HISS": 3.2, "r²SCAN": 1.06}, "phonon_energy_meV": {"HSE06": 72, "DD-r²SCAN": 73, "HISS": 80, "r²SCAN": 64}, "Huang_Rhys_factor": {"HSE06": 31.0, "DD-r²SCAN": 32.0, "HISS": 40.0, "r²SCAN": 16.0}}, {"charge": -1, "net_spin_μB": 1, "structure_in_HSE06": "One La lies on a 7-fold site of Hf, with 8 O at 2.21 to 3.02 Å. One La lies on a 7-fold site of Zr, with 8 O at 2.22 to 3.00 Å. Those two atoms are 3.57 Å apart.", "relaxation_is_a_rough_one_from_an_extended_curve_in": "HSE06, DD-r²SCAN, HISS and r²SCAN", "relaxation_energy_eV": {"HSE06": 4.17, "DD-r²SCAN": 4.25, "HISS": 4.63, "r²SCAN": 3.79}, "phonon_energy_meV": {"HSE06": 34, "DD-r²SCAN": 34, "HISS": 30, "r²SCAN": 29}, "Huang_Rhys_factor": {"HSE06": 120.0, "DD-r²SCAN": 120.0, "HISS": 150.0, "r²SCAN": 120.0}}], "electron_capture": {"reaction": "La_Hf–La_Zr(0) + e⁻ → La_Hf–La_Zr(-1)", "centre": "neutral", "energy_released_eV": {"HSE06": 4.15, "DD-r²SCAN": 4.69, "HISS": 4.44, "r²SCAN": 4.06}, "barrier_rests_on_an_extended_curve_in": "HSE06, DD-r²SCAN, HISS and r²SCAN", "barrier_on_the_curves_eV": {"HSE06": 0.0, "DD-r²SCAN": "0.0 to 0.2, by where the extension begins", "HISS": 0.0, "r²SCAN": "0.0 to 0.3, by where the extension begins"}, "Marcus's_barrier_eV": {"HSE06": 0.06, "DD-r²SCAN": 0.15, "HISS": 0.02}, "no_cross_section": "No usable electron–phonon coupling was obtained."}, "hole_capture": {"reaction": "La_Hf–La_Zr(-1) + h⁺ → La_Hf–La_Zr(0)", "centre": "attractive", "energy_released_eV": {"HSE06": 1.47, "DD-r²SCAN": 1.64, "HISS": 2.06, "r²SCAN": 0.4}, "Marcus's_barrier_eV": {"HSE06": 0.24, "DD-r²SCAN": 0.21, "HISS": 0.22}, "no_cross_section": "No usable electron–phonon coupling was obtained."}, "agreement_between_methods": {"the_level_lies": {"in the gap's lower half": "HSE06, DD-r²SCAN, HISS and r²SCAN"}, "the_lower_barrier_on_the_curves_is": {"the electron's": "HSE06 and HISS"}, "the_electron's_capture_is": {"not inverted": "HSE06 and HISS", "inverted": "DD-r²SCAN and r²SCAN"}, "the_hole's_capture_is": {"not inverted": "HSE06, DD-r²SCAN, HISS and r²SCAN"}, "range_of_λ_among_the_hybrids_as_percent_of_its_mean": 19}, "atoms_in_HSE06": {"orbital_that_takes_the_carrier": "By Löwdin's projections at x = 0.4 and one k-point, which can make like atoms differ, it has 43% on O14 (mostly p) and 40% on O13 (mostly p), and 8% on the half of the atoms that is furthest from the defect.", "bonds_and_near_distances_that_change_most_Å_from_0_to_-1": ["O14–O13 1.456 → 2.260", "O13–La1 3.150 → 2.570", "Zr1–O14 2.973 → 3.140", "O14–Zr2 2.401 → 2.260", "O12–La2 2.911 → 2.998", "Hf1–O16 2.045 → 2.126"], "columns": "atom | place at x = 0, in Å from the defect's middle | move to x = 1, in Å | moments at x = 0 and 1, in μB | Bader charges likewise", "nearest_atoms": ["La1 | 0.05 1.25 1.26 | 0.06 0.01 -0.02 | 0.00 0.02 | 2.17 2.18", "La2 | -0.05 -1.25 -1.26 | -0.02 -0.01 -0.03 | 0.00 0.00 | 2.20 2.19", "O1 | -0.76 3.10 0.38 | -0.01 0.01 0.00 | 0.00 0.00 | -1.36 -1.36", "O2 | 0.78 -3.08 -2.21 | 0.00 -0.02 0.02 | 0.00 0.00 | -1.36 -1.36", "O3 | -1.34 0.05 2.58 | 0.01 0.01 0.00 | 0.00 0.01 | -1.36 -1.36", "O4 | 0.80 2.27 3.21 | -0.04 -0.05 0.07 | 0.00 0.00 | -1.35 -1.35", "O5 | 1.56 0.02 -0.04 | -0.03 -0.13 -0.01 | 0.00 0.00 | -1.38 -1.38", "O6 | -0.80 -2.21 0.79 | 0.01 -0.01 -0.01 | 0.00 0.00 | -1.37 -1.37", "O7 | -1.65 0.10 -0.04 | 0.01 0.01 0.00 | 0.00 0.00 | -1.36 -1.36", "O8 | -2.03 -2.28 -2.18 | -0.01 0.00 0.00 | 0.00 0.00 | -1.35 -1.35", "O9 | -1.31 0.27 -2.68 | -0.01 0.01 -0.01 | 0.00 0.00 | -1.39 -1.39", "O10 | 1.53 -0.09 -2.73 | 0.00 0.03 0.02 | 0.00 0.00 | -1.38 -1.38", "O11 | 1.47 -0.26 2.57 | 0.01 -0.01 0.01 | 0.00 0.00 | -1.37 -1.37", "O12 | 1.82 -2.77 0.38 | 0.03 -0.05 0.03 | 0.00 0.00 | -1.40 -1.40", "O13 | 2.85 2.36 0.35 | -0.57 -0.03 0.03 | 0.00 0.38 | -0.73 -1.13", "Zr1 | 2.63 1.12 -1.48 | -0.05 0.04 0.09 | 0.00 0.00 | 2.73 2.74", "Hf1 | 2.78 4.16 1.35 | 0.02 -0.12 -0.09 | 0.00 -0.01 | 2.72 2.74", "O14 | 4.26 2.70 0.44 | 0.21 0.13 0.04 | 0.00 0.52 | -0.76 -1.05", "O15 | 7.01 2.22 0.41 | 0.07 -0.02 0.01 | 0.00 0.03 | -1.39 -1.37", "Hf2 | 5.50 1.02 1.20 | -0.03 0.06 -0.01 | 0.00 0.00 | 2.76 2.77", "O16 | 4.05 5.30 2.48 | 0.00 -0.03 -0.01 | 0.00 0.00 | -1.38 -1.39", "Zr2 | 5.12 3.92 -1.45 | -0.01 -0.02 0.03 | 0.00 0.00 | 2.73 2.73"]}, "curves_in_HSE06": {"columns": "x | Q in u½Å | the cell's energy in eV above its own minimum, of La_Hf–La_Zr(0) | of La_Hf–La_Zr(-1). Brackets mark a point that the curve leaves out, as one charge's electrons are changing their state there or before it, and a dash one that wasn't obtained.", "points": ["-0.40 | -1.58 | 2.666 | –", "-0.31 | -1.25 | 1.451 | –", "-0.22 | -0.89 | 0.629 | –", "-0.15 | -0.62 | 0.271 | (4.456)", "0.00 | 0.00 | 0.000 | (3.789)", "0.20 | 0.80 | 0.271 | 2.243", "0.40 | 1.59 | 0.822 | 1.080", "0.60 | 2.39 | 1.385 | 0.415", "0.80 | 3.18 | 1.794 | 0.092", "1.00 | 3.98 | 2.010 | 0.000", "1.24 | 4.93 | (2.131) | 0.115", "1.55 | 6.17 | (2.356) | 0.595", "1.85 | 7.35 | – | 1.345", "2.24 | 8.89 | – | 3.005"]}, "host_crystal": {"primitive_cell_Å": ["0.0000 5.0511 0.0000", "-0.0077 0.0000 5.0781", "5.2654 0.0000 -0.0080"], "supercell_matrix": [[-2, 1, -1], [1, -2, -1], [-1, -2, 1]], "nearest_image_Å": 12.5, "means_over_directions_in_r²SCAN": {"optical_permittivity": 4.88, "static_permittivity": 23.6, "mean_longitudinal_optical_phonon_meV": 83}, "masses_of_one_band_and_valley_in_HSE06": {"electron": {"density_of_states": 1.8, "harmonic_mean": 1.8}, "hole": {"density_of_states": 2.5, "harmonic_mean": 1.7}}}, "notes_on_the_results": {"notes_with_values_in_HSE06_unless_they_name_another_method": ["At the other charge's structure La_Hf–La_Zr(0) has a lower electronic state than the one whose values are given: by 0.62 eV in HSE06 (net spin 2 μB), 0.75 eV in DD-r²SCAN (net spin 2 μB), 1.02 eV in HISS (net spin 2 μB) and 0.35 eV in r²SCAN (net spin 2 μB).", "La_Hf–La_Zr(-1) is never the lowest charge (a negative U), by at least 0.29 eV: 0 and -2 are equal at 1.17 eV from the valence band's edge.", "In HISS an atom moves by over 0.6 Å, so one straight vibration describes the change only roughly."]}, "run_times": ["HSE06 relaxation and search for lower electronic states in our DFT code, 3 runs (144 atoms): 30 to 39 s each on one H100.", "HSE06 in our DFT code: both charges' relaxations, the points of both curves, and the searches for lower electronic states (144 atoms): 306 s on one H100.", "HSE06 relaxation of the perfect supercell, and band edges in the primitive cell, in our DFT code (144 atoms): 24 s on one H200.", "HSE06 electron–phonon couplings with the band edges in our DFT code (144 atoms): 62 s on one H100.", "DD-r²SCAN in our DFT code: both charges' relaxations, the points of both curves, and the searches for lower electronic states (144 atoms): 327 s on one H100.", "DD-r²SCAN relaxation of the perfect supercell, and band edges in the primitive cell, in our DFT code (144 atoms): 24 s on one H200.", "HISS in our DFT code: both charges' relaxations, the points of both curves, and the searches for lower electronic states (144 atoms): 368 s on one H100.", "HISS relaxation of the perfect supercell, and band edges in the primitive cell, in our DFT code (144 atoms): 34 s on one H200.", "r²SCAN in our DFT code: both charges' relaxations, the points of both curves, and the searches for lower electronic states (144 atoms): 1,055 s on 32 vCPUs (Intel Xeon 6975P-C).", "r²SCAN relaxation of the perfect supercell, and band edges in the primitive cell, in our DFT code (144 atoms): 17 s on 32 vCPUs (AMD EPYC)."]}